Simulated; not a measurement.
{"material": "amorphous SiO₂/largely crystalline HfO₂ with an oxide layer of 75% Ge and 25% Mg", "family": "dipole layers between amorphous silica and largely crystalline hafnia", "design": {"dopant": "Mg", "codopant": "Ge", "share": 75}, "added_cations_1e14_per_cm2": {"Ge": 5.44, "Mg": 1.81}, "method": "Learned potentials made this structure. NEP89 quenched the two films, and PET-MAD relaxed them, and then, with every mass set to 25 u, melted the middle of the stack at 5000 K, held it at 3200 K for 4.5 ps, cooled it to 1400 K in 9 ps and then to 100 K, and relaxed it. r²SCAN at 500 eV (PAW, Γ point, dipole correction) then relaxed it for up to 12 steps, towards 0.12 eV/Å. Atoms tagged 0 stayed where the potentials put them, and those tagged 2 moved as one body. The undoped stacks' and crystalline oxides' values were calculated beforehand in the DFT code, with the same PAW files. A threshold shift is the vacuum step of a blank, which is the same stack with a layer of HfO₂, less this stack's.", "check_against_measurements": "This method missed its check: for six elements, differences between mean shifts were 0.32 V off, where 0.25 was allowed and predicting no change gives 0.44. That supports a large change's direction, and not its size. The other quantities are unchecked. No measured shift was compared for Ge.", "limits": "There is no silicon channel, gate metal or fixed charge, and the layer was put at the interface by hand. The potentials have no explicit long-range electrostatics. PET-MAD's energies favour large dipoles more than r²SCAN's do, so it probably exaggerates differences between layers. The slab's free faces can set its gap. The melt's height is fixed by an assumed volume for each oxide, which the added thickness mostly repeats.", "note": "This is one small glass. Its step scatters from glass to glass by 0.6 to 1.2 V, depending on the layer, so only the mean of many is a prediction. A state's shares are as the DFT code divides it among the atoms, and another division would give other shares.", "zero_of_the_shifts": "The blank only adds HfO₂ to HfO₂, which should shift nothing, yet its vacuum step lies 0.26 ± 0.05 V from that of the stack with no layer, for an unknown cause. So the zero of these shifts is unsure by about that much, and those from the blank were mostly more negative than the measured ones. This layer's mean shift is negative from the blank and positive from the stack with no layer, so the calculation doesn't show which way it moves a threshold.", "threshold_shift_of_all_cells_V": {"mean": -0.193, "standard_error": 0.07, "cells": 127, "mean_from_the_stack_with_no_layer": 0.063}, "r2SCAN": {"vacuum_step_hafnia_less_silica_eV": -2.125, "slab_gap_eV": 2.684, "highest_filled_state_shares": {"Si": 0.05, "O": 0.94, "Hf": 0.0, "Ge": 0.0, "Mg": 0.01}, "lowest_empty_state_shares": {"Si": 0.0, "O": 0.49, "Hf": 0.26, "Ge": 0.24, "Mg": 0.01}, "threshold_shift_V": 0.878, "largest_force_left_eV_per_angstrom": 0.201, "dopants": {"Ge": {"effective_coordination_number": 3.91, "oxygen_bond_angstrom": 1.747, "share_of_its_oxygens_on_Si": 0.38, "share_of_its_oxygens_on_Hf": 0.52}, "Mg": {"effective_coordination_number": 4.03, "oxygen_bond_angstrom": 1.979, "share_of_its_oxygens_on_Si": 0.44, "share_of_its_oxygens_on_Hf": 0.33}}, "Si_O_Si_bridges": 42, "oxygens_on_one_Si": 12, "O_O_bonds": 0}, "structure_from_the_learned_potentials": {"cell_angstrom": [10.5, 10.5, 29.0], "elements": "Si O O O O O O Si O Si O O Si O Si Si O O O O O O O Si O Si Si Si O Si O O Si O Si O O O Si Si O O O O O O Si Si O O O O O O Si Si O O O O O Si Si O O O O Si O Si O Si Hf O O Hf O O Hf Hf Hf O O Hf O O Hf O O O O O O Hf Hf O O Hf O O O O O O O O Hf O O Hf O O Hf Hf O O Hf O O O O O O Hf O Hf O O O Hf O O O Hf Hf Hf Hf O O O O O Hf Hf Ge O O Ge O O O O O Mg O Ge Ge O O Ge Mg O O Ge O O", "tags": "1110101010101110100110010101011000111110100101100001110011010011010000012111122211122211212122121112111211122212212212112221211112122121212122221111111111111111111111", "positions_angstrom": [[6.37, 4.046, 13.478], [4.252, 9.574, 9.776], [9.868, 5.379, 11.52], [4.388, 4.452, 6.216], [2.353, 4.448, 12.815], [7.135, 4.186, 6.149], [0.001, 0.32, 10.928], [8.097, 5.47, 6.525], [4.735, 0.885, 11.708], [2.338, 1.19, 5.96], [6.41, 1.564, 9.922], [5.652, 2.505, 7.594], [5.33, 8.383, 9.65], [7.338, 6.62, 9.955], [8.772, 4.249, 11.573], [0.326, 8.301, 8.586], [8.434, 8.071, 11.822], [5.387, 7.601, 8.194], [7.51, 8.94, 7.127], [7.47, 0.873, 12.17], [0.167, 4.015, 14.384], [2.685, 3.723, 7.928], [7.8, 0.941, 7.718], [0.249, 1.925, 11.057], [9.202, 10.196, 5.572], [6.164, 1.64, 11.514], [0.176, 9.542, 5.903], [1.369, 3.348, 13.5], [9.549, 5.746, 5.824], [3.693, 0.362, 10.561], [7.688, 4.121, 10.341], [5.148, 8.707, 5.932], [6.307, 1.23, 8.365], [0.181, 9.492, 7.517], [1.057, 9.545, 11.156], [8.929, 6.988, 14.114], [9.373, 8.225, 9.362], [3.601, 6.993, 13.167], [7.344, 5.197, 9.228], [5.132, 10.328, 6.188], [4.333, 4.085, 16.647], [1.743, 5.409, 5.988], [5.978, 4.854, 8.43], [1.138, 2.197, 12.416], [0.517, 6.892, 7.795], [3.448, 1.652, 9.588], [4.934, 7.582, 12.478], [0.481, 6.482, 6.221], [0.49, 7.967, 5.436], [2.345, 2.781, 5.503], [3.814, 0.568, 5.643], [6.811, 9.046, 9.957], [1.355, 8.743, 9.723], [9.408, 2.741, 11.421], [2.765, 4.144, 6.358], [6.256, 7.944, 6.863], [7.803, 4.504, 12.894], [6.341, 7.075, 13.123], [8.501, 5.274, 8.1], [4.912, 7.377, 10.875], [6.557, 0.323, 5.525], [7.849, 10.387, 6.456], [7.812, 7.771, 13.33], [0.695, 8.523, 12.286], [1.267, 0.123, 5.331], [1.005, 2.493, 9.705], [5.297, 0.058, 7.814], [2.272, 2.344, 8.674], [1.971, 1.234, 7.544], [5.749, 4.013, 7.04], [7.004, 6.656, 6.245], [8.06, 8.027, 10.242], [10.057, 2.123, 23.234], [1.998, 0.388, 20.003], [9.913, 4.025, 19.771], [0.614, 5.548, 19.567], [6.846, 5.388, 17.531], [3.659, 3.871, 23.66], [2.217, 7.37, 22.139], [4.808, 5.62, 23.227], [9.298, 0.272, 17.004], [1.971, 5.554, 17.994], [4.309, 5.176, 19.118], [10.056, 5.622, 23.242], [6.057, 5.621, 21.642], [6.099, 0.37, 23.608], [3.273, 3.638, 18.299], [1.965, 3.809, 19.998], [8.908, 7.373, 23.669], [10.288, 0.151, 18.889], [8.911, 0.379, 23.669], [4.162, 7.278, 16.704], [8.909, 3.87, 23.664], [4.806, 9.117, 23.232], [0.78, 9.056, 19.519], [0.807, 9.115, 21.657], [2.318, 8.931, 18.237], [0.893, 4.567, 16.165], [4.145, 2.043, 19.055], [0.85, 3.873, 23.607], [7.549, 7.308, 19.814], [6.869, 8.081, 17.432], [9.94, 5.61, 17.035], [3.335, 9.119, 21.845], [10.085, 7.334, 19.166], [0.442, 0.653, 15.901], [3.337, 7.027, 18.536], [8.586, 2.123, 21.845], [0.851, 0.372, 23.607], [7.472, 7.372, 22.135], [7.104, 3.895, 19.947], [3.659, 7.37, 23.659], [10.058, 9.121, 23.244], [6.187, 5.682, 19.523], [8.586, 9.124, 21.858], [3.331, 5.62, 21.844], [0.36, 2.353, 19.412], [0.814, 2.121, 21.651], [1.295, 3.045, 17.633], [7.36, 0.156, 17.76], [0.805, 5.625, 21.655], [3.338, 2.119, 21.85], [6.1, 3.877, 23.607], [7.332, 2.06, 19.054], [3.66, 0.368, 23.663], [6.548, 9.074, 19.389], [2.205, 2.692, 14.791], [7.242, 0.331, 20.124], [2.349, 5.561, 15.286], [7.474, 0.373, 22.141], [1.984, 7.239, 20.08], [8.584, 5.623, 21.854], [6.099, 7.367, 23.603], [8.773, 7.109, 17.589], [7.47, 3.873, 22.135], [3.355, 0.315, 18.522], [4.806, 2.12, 23.24], [8.168, 0.965, 15.312], [6.06, 2.127, 21.657], [5.239, 9.748, 15.62], [0.85, 7.372, 23.617], [6.06, 9.116, 21.65], [2.221, 3.87, 22.134], [2.223, 0.369, 22.136], [6.066, 4.101, 16.561], [2.823, 0.001, 14.255], [7.527, 9.208, 14.048], [5.315, 8.513, 16.79], [5.753, 1.062, 14.229], [9.111, 2.146, 18.231], [4.969, 9.679, 18.214], [5.008, 4.864, 13.838], [5.905, 3.009, 12.312], [10.222, 6.925, 12.58], [3.116, 1.079, 16.771], [2.024, 1.061, 15.412], [3.354, 5.428, 13.864], [9.48, 8.778, 16.985], [4.898, 9.164, 12.818], [7.455, 0.409, 13.829], [6.331, 0.97, 16.24], [6.773, 3.63, 15.034], [2.431, 10.387, 11.403], [4.513, 10.3, 14.021], [6.359, 2.557, 17.4], [5.04, 7.532, 19.522]]}, "structure_after_r2SCAN": {"cell_angstrom": [10.5, 10.5, 29.0], "elements": "Si O O O O O O Si O Si O O Si O Si Si O O O O O O O Si O Si Si Si O Si O O Si O Si O O O Si Si O O O O O O Si Si O O O O O O Si Si O O O O O Si Si O O O O Si O Si O Si Hf O O Hf O O Hf Hf Hf O O Hf O O Hf O O O O O O Hf Hf O O Hf O O O O O O O O Hf O O Hf O O Hf Hf O O Hf O O O O O O Hf O Hf O O O Hf O O O Hf Hf Hf Hf O O O O O Hf Hf Ge O O Ge O O O O O Mg O Ge Ge O O Ge Mg O O Ge O O", "tags": "1110101010101110100110010101011000111110100101100001110011010011010000012111122211122211212122121112111211122212212212112221211112122121212122221111111111111111111111", "positions_angstrom": [[6.686, 3.731, 13.516], [4.206, 9.517, 9.738], [9.973, 5.28, 11.41], [4.388, 4.452, 6.216], [2.916, 3.746, 12.946], [7.135, 4.186, 6.149], [0.015, 0.209, 10.838], [8.097, 5.47, 6.525], [4.826, 0.684, 11.686], [2.338, 1.19, 5.96], [6.486, 1.495, 9.932], [5.652, 2.505, 7.594], [5.295, 8.342, 9.64], [7.341, 6.602, 9.943], [8.876, 4.154, 11.487], [0.326, 8.301, 8.586], [8.478, 8.013, 11.789], [5.387, 7.601, 8.194], [7.51, 8.94, 7.127], [7.551, 0.564, 12.179], [0.516, 3.975, 14.252], [2.685, 3.723, 7.928], [7.8, 0.941, 7.718], [0.258, 1.806, 10.995], [9.202, 10.196, 5.572], [6.27, 1.393, 11.522], [0.176, 9.542, 5.903], [1.573, 3.019, 13.482], [9.549, 5.746, 5.824], [3.705, 0.311, 10.553], [7.713, 4.1, 10.33], [5.148, 8.707, 5.932], [6.307, 1.23, 8.365], [0.181, 9.492, 7.517], [1.097, 9.471, 11.135], [8.979, 6.796, 13.993], [9.363, 8.241, 9.343], [3.735, 6.426, 13.03], [7.351, 5.179, 9.224], [5.132, 10.328, 6.188], [4.709, 3.25, 16.52], [1.743, 5.409, 5.988], [5.978, 4.854, 8.43], [1.127, 1.99, 12.379], [0.517, 6.892, 7.795], [3.444, 1.631, 9.614], [4.941, 7.249, 12.355], [0.481, 6.482, 6.221], [0.49, 7.967, 5.436], [2.345, 2.781, 5.503], [3.814, 0.568, 5.643], [6.766, 9.003, 10.012], [1.389, 8.669, 9.713], [9.416, 2.616, 11.337], [2.765, 4.144, 6.358], [6.256, 7.944, 6.863], [8.014, 4.34, 12.878], [6.399, 6.747, 12.862], [8.501, 5.274, 8.1], [4.833, 7.244, 10.756], [6.557, 0.323, 5.525], [7.849, 10.387, 6.456], [7.814, 7.494, 13.208], [0.734, 8.464, 12.279], [1.267, 0.123, 5.331], [1.009, 2.468, 9.698], [5.297, 0.058, 7.814], [2.272, 2.344, 8.674], [1.971, 1.234, 7.544], [5.749, 4.013, 7.04], [7.004, 6.656, 6.245], [8.055, 8.012, 10.219], [10.578, 1.214, 23.126], [2.622, -0.632, 19.924], [10.3, 3.268, 19.809], [1.09, 4.693, 19.457], [7.253, 4.691, 17.492], [4.18, 2.962, 23.553], [2.738, 6.461, 22.031], [5.329, 4.71, 23.119], [9.52, -0.408, 17.186], [2.46, 4.72, 17.886], [4.731, 4.215, 18.951], [10.576, 4.713, 23.135], [6.578, 4.712, 21.534], [6.62, -0.54, 23.501], [3.651, 2.656, 18.133], [2.455, 2.883, 19.888], [9.429, 6.464, 23.562], [10.855, -0.491, 18.891], [9.432, -0.53, 23.561], [4.736, 6.49, 16.587], [9.43, 2.961, 23.557], [5.327, 8.208, 23.125], [1.147, 8.202, 19.312], [1.328, 8.206, 21.55], [2.663, 8.068, 17.993], [1.281, 3.99, 16.129], [4.804, 1.083, 18.868], [1.371, 2.964, 23.5], [7.976, 6.432, 19.686], [7.336, 7.393, 17.316], [10.354, 4.91, 17.196], [3.856, 8.21, 21.737], [10.515, 6.428, 19.35], [0.593, -0.07, 15.987], [3.803, 6.18, 18.372], [9.108, 1.214, 21.738], [1.372, -0.537, 23.5], [7.994, 6.463, 22.028], [7.51, 3.021, 19.894], [4.18, 6.461, 23.552], [10.579, 8.212, 23.137], [6.541, 4.761, 19.444], [9.107, 8.215, 21.75], [3.852, 4.711, 21.736], [0.665, 1.598, 19.38], [1.335, 1.212, 21.544], [1.479, 2.404, 17.619], [7.508, -0.563, 17.668], [1.326, 4.716, 21.548], [3.859, 1.21, 21.743], [6.621, 2.968, 23.5], [7.349, 1.186, 19.099], [4.181, -0.541, 23.556], [6.891, 8.175, 19.362], [2.027, 2.228, 14.932], [7.742, -0.627, 20.028], [2.753, 5.069, 15.352], [7.994, -0.536, 22.033], [2.498, 6.4, 19.938], [9.106, 4.714, 21.747], [6.62, 6.458, 23.496], [9.124, 6.316, 17.806], [7.991, 2.964, 22.028], [3.736, -0.583, 18.353], [5.327, 1.211, 23.132], [8.422, 0.352, 15.306], [6.581, 1.218, 21.549], [5.216, 9.241, 15.81], [1.37, 6.463, 23.509], [6.581, 8.207, 21.543], [2.742, 2.961, 22.027], [2.744, -0.54, 22.029], [6.452, 3.446, 16.478], [2.98, -0.323, 14.343], [7.282, 8.827, 14.004], [5.78, 7.822, 16.665], [5.885, 0.602, 14.33], [9.273, 1.259, 18.423], [5.288, 8.691, 18.258], [5.426, 4.588, 14.09], [6.11, 2.737, 12.385], [10.297, 6.823, 12.497], [3.208, 0.673, 16.91], [2.094, 0.577, 15.537], [3.731, 4.945, 13.927], [9.929, 8.095, 17.556], [4.764, 8.788, 12.837], [7.599, 0.026, 13.817], [6.597, 0.376, 16.226], [7.206, 3.101, 14.948], [2.447, 10.339, 11.408], [4.655, 9.84, 14.151], [6.827, 1.949, 17.317], [5.456, 6.568, 19.509]]}, "run_times": ["melt and quench of 2 cells with the learned potential PET-MAD, 64 runs (166 atoms): 1,960 to 6,501 s each on 4 vCPUs (AMD EPYC, Intel Xeon).", "r²SCAN relaxation, 128 runs (166 atoms): 92 to 930 s each on 16 vCPUs (AMD EPYC, Intel Xeon).", "HSE06 single point, 4 runs (166 atoms): 463 to 975 s each on 16 vCPUs (AMD EPYC, Intel Xeon)."]}